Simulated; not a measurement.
{"formula": "MgIn(BO3)2", "space_group": "R-3", "property": "plasma frequency and Fermi velocity", "method": {"name": "r²SCAN", "program": "The DFT code and BoltzTraP2 26.3.1", "known_error": "In our tests on 28 metals, its plasma frequencies missed the measured ones by 13% in the median and were mostly too high, most of all in the magnets Fe and FeSn, at 1.7 and 2.6 times the measured."}, "notes": ["BoltzTraP2 interpolated the bands from 940 irreducible k-points. The sums over the Fermi surface are at 300 K, without spin–orbit coupling. The plasma frequency is Drude's, unscreened. All electrons are taken to have one mean free path λ, which isn't calculated. Correlations that make electrons heavier are left out.", "These are the figures of the magnetic order that is given, and can change much with that order.", "The remaining notes are on the crystal's structure and ground state.", "r²SCAN can give a metal moments that are too large, or that the real one lacks, and can choose the wrong order."], "caution": "The crystal's structure or ground state is in some doubt; see the notes after the results.", "structure": {"cell": {"a": 4.757, "c": 15.379}, "sites": [["Mg", "3a", 0, 0, 0], ["In", "3b", 0, 0, 0.5], ["B", "6c", 0, 0, 0.2512], ["O", "18f", 0.0096, 0.2923, 0.749]], "relaxed_in": "r²SCAN", "starting_structure": "a calculated one from the Alexandria database"}, "values": {"plasma_frequency_eV": 1.66, "rms_fermi_velocity_1e5_m_per_s": 1.82, "resistivity_times_mean_free_path_1e-16_ohm_m2": 35.3, "lowest_plasma_frequency_eV": 0.62, "highest_plasma_frequency_eV": 1.98, "resistivity_times_mean_free_path_along_best_axis_1e-16_ohm_m2": 25.4, "resistivity_times_mean_free_path_along_worst_axis_1e-16_ohm_m2": 165, "spin_polarisation_of_current_percent": -100}, "ground_state": {"method": "r²SCAN", "program": "dft", "energy_above_hull_meV_per_atom": 119, "magnetic_order": "ferromagnetic", "kind_of_order_is_decided_in_this_method": false}, "notes_on_the_results": {"notes": ["The plasma frequency is 1.98 eV in the ab plane and 0.62 along c, with a root mean square of 1.66.", "The resistivity times λ is 25.4 × 10⁻¹⁶ Ω m² in the ab plane and 165 along c, with a harmonic mean of 35.3.", "The mean plasma frequency is 0.00 eV for the majority spin and 1.66 eV for the minority spin, which add in squares. In these sums the two spins have 0.00 and 0.32 states per eV and atom. With one relaxation time, the current's spin polarisation is 100%, in favour of the minority spin.", "The remaining notes are on the crystal's structure and ground state.", "The magnetic order is undecided, since a rougher run with opposed spins, which are slight within the atomic spheres, ended near or below parallel spins and wasn't followed up.", "The crystal's carriers and moments are those of holes in its anions' p bands. A functional without exact exchange spreads such holes too far, and so can a hybrid on the same symmetric structure. A real crystal would probably trap them, on single anions or in bonds between two, and not be a magnetic metal."]}, "run_times": {"this_property": ["r²SCAN single point with band energies, 5 runs (10 atoms, 1,024 k-points, spin-polarised): from 12 s (bands at 120 k-points) to 20 s (bands at 940 k-points) on 16 vCPUs (AMD EPYC), summing to 77 s.", "BoltzTraP2, band interpolation and Boltzmann transport, 3 runs (10 atoms, 6 bands): from 4 s (120 irreducible k-points) to 6 s (940 irreducible k-points) on 4 vCPUs (AMD EPYC), summing to 14 s.", "Together these used 21 vCPU-minutes."]}}